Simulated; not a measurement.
{"material": "amorphous SiO₂/largely crystalline HfO₂ with an oxide layer of 75% Sr and 25% Ta", "family": "dipole layers between amorphous silica and largely crystalline hafnia", "design": {"dopant": "Sr", "codopant": "Ta", "share": 25}, "added_cations_1e14_per_cm2": {"Sr": 5.44, "Ta": 1.81}, "method": "Learned potentials made this structure. NEP89 quenched the two films, and PET-MAD relaxed them, and then, with every mass set to 25 u, melted the middle of the stack at 5000 K, held it at 3200 K for 4.5 ps, cooled it to 1400 K in 9 ps and then to 100 K, and relaxed it. r²SCAN at 500 eV (PAW, Γ point, dipole correction) then relaxed it for up to 12 steps, towards 0.12 eV/Å. Atoms tagged 0 stayed where the potentials put them, and those tagged 2 moved as one body. The undoped stacks' and crystalline oxides' values were calculated beforehand in the DFT code, with the same PAW files. A threshold shift is the vacuum step of a blank, which is the same stack with a layer of HfO₂, less this stack's.", "check_against_measurements": "This method missed its check: for six elements, differences between mean shifts were 0.32 V off, where 0.25 was allowed and predicting no change gives 0.44. That supports a large change's direction, and not its size. The other quantities are unchecked. Measured with Sr alone, in other stacks: the most negative of five caps of unknown dose (Kirsch et al., Applied Physics Letters, 2008), whose shifts were 0.25 to 0.6 V in size (Sivasubramani et al., VLSI Symposium 2007).", "limits": "There is no silicon channel, gate metal or fixed charge, and the layer was put at the interface by hand. The potentials have no explicit long-range electrostatics. PET-MAD's energies favour large dipoles more than r²SCAN's do, so it probably exaggerates differences between layers. The slab's free faces can set its gap. The melt's height is fixed by an assumed volume for each oxide, which the added thickness mostly repeats.", "note": "This is one small glass. Its step scatters from glass to glass by 0.6 to 1.2 V, depending on the layer, so only the mean of many is a prediction. A state's shares are as the DFT code divides it among the atoms, and another division would give other shares.", "zero_of_the_shifts": "The blank only adds HfO₂ to HfO₂, which should shift nothing, yet its vacuum step lies 0.26 ± 0.05 V from that of the stack with no layer, for an unknown cause. So the zero of these shifts is unsure by about that much, and those from the blank were mostly more negative than the measured ones.", "threshold_shift_of_all_cells_V": {"mean": -0.908, "standard_error": 0.078, "cells": 128, "mean_from_the_stack_with_no_layer": -0.643}, "r2SCAN": {"vacuum_step_hafnia_less_silica_eV": -0.844, "slab_gap_eV": 4.468, "highest_filled_state_shares": {"O": 0.95, "Si": 0.0, "Hf": 0.01, "Sr": 0.01, "Ta": 0.02}, "lowest_empty_state_shares": {"O": 0.39, "Si": 0.0, "Hf": 0.58, "Sr": 0.01, "Ta": 0.01}, "threshold_shift_V": -0.932, "largest_force_left_eV_per_angstrom": 0.08, "dopants": {"Sr": {"effective_coordination_number": 5.79, "oxygen_bond_angstrom": 2.565, "share_of_its_oxygens_on_Si": 0.55, "share_of_its_oxygens_on_Hf": 0.48}, "Ta": {"effective_coordination_number": 4.45, "oxygen_bond_angstrom": 1.909, "share_of_its_oxygens_on_Si": 0.11, "share_of_its_oxygens_on_Hf": 0.56}}, "Si_O_Si_bridges": 40, "oxygens_on_one_Si": 16, "O_O_bonds": 0}, "structure_from_the_learned_potentials": {"cell_angstrom": [10.5, 10.5, 30.0], "elements": "O O Si O Si Si Si O O O O Si O O O O O O O Si O Si O Si O Si Si O O Si O Si O O O O O Si O O Si O Si Si O O Si O O O O Si Si O O O Si O Si O O O O O O O O Si O Si Si O O O O O Hf O O Hf Hf Hf O O Hf O O O O O Hf O O Hf Hf Hf Hf O O O O O Hf O Hf O O O Hf O O O O O O O Hf Hf Hf Hf Hf O Hf Hf O O O O O O Hf O O Hf O O O Hf O O Hf O O O Sr O O O O O O Ta O O Ta Sr Sr Sr Sr O O O Sr", "tags": "1010111001001001011010101001001001000011101110100000010011100111011000101121211111112112222112121211112112212112222211111121211111112111122111111111111111111111111", "positions_angstrom": [[3.496, 1.209, 10.124], [4.858, 1.587, 7.808], [5.104, 6.976, 9.683], [4.294, 5.002, 6.887], [0.88, 3.723, 11.467], [3.268, 1.482, 11.716], [6.584, 6.943, 19.013], [9.667, 4.363, 6.291], [8.791, 8.791, 8.434], [5.81, 8.563, 12.842], [9.619, 6.216, 7.954], [8.195, 3.984, 6.912], [1.464, 5.154, 11.298], [8.882, 0.385, 5.34], [7.023, 5.058, 6.556], [10.373, 3.301, 10.237], [2.601, 3.229, 6.075], [2.734, 0.222, 12.544], [8.032, 2.354, 10.873], [2.325, 1.642, 6.176], [10.348, 3.626, 12.84], [7.65, 1.052, 6.186], [2.647, 7.338, 13.282], [9.894, 7.629, 8.691], [7.862, 7.623, 11.617], [5.708, 5.776, 7.143], [1.197, 8.036, 6.415], [9.047, 7.698, 15.286], [0.794, 8.129, 8.012], [0.125, 5.529, 6.86], [5.908, 8.353, 10.055], [8.999, 10.402, 8.44], [2.305, 1.253, 7.779], [1.267, 7.44, 15.543], [0.942, 1.291, 5.433], [7.701, 0.554, 7.738], [5.988, 5.991, 8.731], [3.509, 1.893, 8.686], [7.2, 10.256, 11.387], [8.467, 5.097, 10.712], [2.095, 6.502, 14.519], [0.524, 9.231, 5.562], [6.616, 8.717, 11.458], [10.435, 8.272, 15.986], [1.985, 2.556, 11.818], [8.339, 3.732, 8.508], [10.103, 4.976, 13.746], [3.242, 3.494, 8.695], [4.696, 9.592, 7.252], [5.389, 7.23, 6.482], [7.774, 2.646, 6.133], [4.857, 0.524, 6.55], [4.173, 8.086, 7.159], [9.194, 4.882, 15.093], [3.883, 7.493, 8.653], [3.593, 0.827, 5.567], [8.773, 3.6, 10.081], [1.102, 5.21, 14.352], [8.99, 6.498, 11.326], [1.544, 5.079, 7.52], [6.196, 0.616, 5.652], [9.39, 0.49, 12.517], [4.705, 2.03, 12.246], [10.053, 7.278, 10.288], [0.556, 6.672, 5.794], [9.324, 0.36, 9.918], [3.384, 5.81, 15.212], [10.387, 0.167, 5.92], [2.803, 8.039, 6.299], [2.924, 4.26, 7.29], [8.498, 0.798, 11.244], [10.269, 0.291, 7.53], [4.988, 2.882, 21.378], [8.435, 1.292, 21.812], [6.079, 4.628, 22.837], [4.564, 3.646, 17.531], [1.804, 6.374, 23.813], [2.586, 4.533, 20.245], [10.139, 10.348, 18.641], [1.862, 6.44, 19.823], [8.04, 6.176, 16.267], [4.364, 1.838, 16.294], [6.586, 4.044, 13.156], [8.43, 8.116, 21.882], [9.489, 1.125, 23.591], [7.297, 3.234, 20.112], [5.794, 5.628, 18.478], [6.078, 1.127, 22.844], [8.275, 2.875, 23.938], [3.134, 8.126, 23.775], [6.967, 6.38, 22.218], [3.112, 8.22, 19.97], [0.459, 8.206, 20.216], [1.804, 9.871, 23.817], [4.091, 8.116, 21.933], [6.968, 2.876, 22.219], [1.704, 2.619, 20.062], [8.273, 6.369, 23.934], [4.838, 0.444, 17.673], [4.49, 3.276, 14.746], [8.005, 9.952, 20.11], [7.655, 1.667, 14.307], [9.491, 4.626, 23.578], [3.049, 1.054, 20.132], [6.517, 3.513, 18.173], [3.13, 1.123, 23.764], [0.053, 2.867, 22.875], [5.718, 8.208, 19.398], [6.968, 9.877, 22.222], [8.539, 4.654, 21.828], [2.532, 6.47, 21.9], [8.273, 9.871, 23.944], [0.052, 6.373, 22.878], [0.052, 9.871, 22.886], [6.077, 8.127, 22.845], [0.764, 4.62, 24.651], [3.995, 4.604, 21.914], [4.071, 1.125, 21.945], [1.081, 0.651, 17.031], [8.947, 4.692, 19.841], [4.289, 5.82, 16.981], [6.549, 2.66, 16.359], [9.49, 8.126, 23.587], [9.262, 8.554, 19.198], [3.132, 4.627, 23.763], [4.996, 6.329, 21.376], [0.505, 1.011, 20.669], [2.562, 9.795, 21.961], [10.112, 1.95, 16.138], [4.371, 7.884, 16.932], [4.259, 9.2, 18.348], [5.047, 9.895, 21.373], [0.764, 1.126, 24.66], [9.048, 1.222, 19.822], [0.032, 5.743, 19.331], [10.243, 7.935, 17.542], [2.571, 5.972, 18.006], [1.803, 2.872, 23.811], [0.763, 8.12, 24.658], [8.043, 1.891, 18.158], [1.604, 9.896, 20.108], [2.527, 1.067, 15.735], [1.638, 2.338, 18.065], [2.566, 2.799, 21.998], [3.825, 9.439, 14.235], [6.224, 6.016, 15.747], [8.227, 4.696, 17.817], [7.548, 6.349, 20.201], [4.467, 6.354, 10.977], [8.011, 10.289, 16.311], [5.231, 0.77, 14.836], [5.844, 2.496, 13.736], [10.133, 3.113, 19.715], [7.76, 7.44, 17.97], [8.196, 1.552, 16.172], [0.735, 1.279, 13.723], [0.641, 4.338, 17.036], [7.859, 9.627, 14.034], [2.202, 7.245, 10.91], [9.676, 6.211, 12.768], [2.232, 9.857, 18.154], [0.27, 9.814, 15.608], [5.137, 5.895, 13.31]]}, "structure_after_r2SCAN": {"cell_angstrom": [10.5, 10.5, 30.0], "elements": "O O Si O Si Si Si O O O O Si O O O O O O O Si O Si O Si O Si Si O O Si O Si O O O O O Si O O Si O Si Si O O Si O O O O Si Si O O O Si O Si O O O O O O O O Si O Si Si O O O O O Hf O O Hf Hf Hf O O Hf O O O O O Hf O O Hf Hf Hf Hf O O O O O Hf O Hf O O O Hf O O O O O O O Hf Hf Hf Hf Hf O Hf Hf O O O O O O Hf O O Hf O O O Hf O O Hf O O O Sr O O O O O O Ta O O Ta Sr Sr Sr Sr O O O Sr", "tags": "1010111001001001011010101001001001000011101110100000010011100111011000101121211111112112222112121211112112212112222211111121211111112111122111111111111111111111111", "positions_angstrom": [[3.469, 1.258, 10.141], [4.858, 1.587, 7.808], [5.118, 7.007, 9.684], [4.294, 5.002, 6.887], [0.9, 3.987, 11.44], [3.304, 1.762, 11.688], [6.713, 7.715, 18.879], [9.667, 4.363, 6.291], [8.791, 8.791, 8.434], [5.799, 8.806, 12.823], [9.619, 6.216, 7.954], [8.195, 3.984, 6.912], [1.429, 5.421, 11.184], [8.882, 0.385, 5.34], [7.023, 5.058, 6.556], [10.371, 3.428, 10.285], [2.601, 3.229, 6.075], [2.786, 0.585, 12.628], [8.028, 2.456, 10.854], [2.325, 1.642, 6.176], [10.444, 3.946, 12.876], [7.65, 1.052, 6.186], [2.663, 7.781, 13.196], [9.894, 7.629, 8.691], [7.78, 7.706, 11.552], [5.708, 5.776, 7.143], [1.197, 8.036, 6.415], [9.158, 8.372, 15.203], [0.794, 8.129, 8.012], [0.125, 5.529, 6.86], [5.866, 8.429, 10.036], [8.999, 10.402, 8.44], [2.305, 1.253, 7.779], [1.28, 7.912, 15.466], [0.942, 1.291, 5.433], [7.701, 0.554, 7.738], [5.988, 5.991, 8.731], [3.509, 1.893, 8.686], [7.183, 10.386, 11.3], [8.489, 5.22, 10.667], [2.132, 6.977, 14.454], [0.524, 9.231, 5.562], [6.595, 8.851, 11.424], [10.56, 8.919, 15.902], [2.045, 2.853, 11.748], [8.339, 3.732, 8.508], [10.184, 5.324, 13.744], [3.242, 3.494, 8.695], [4.696, 9.592, 7.252], [5.389, 7.23, 6.482], [7.774, 2.646, 6.133], [4.857, 0.524, 6.55], [4.173, 8.086, 7.159], [9.286, 5.394, 15.102], [3.883, 7.493, 8.653], [3.593, 0.827, 5.567], [8.775, 3.71, 10.082], [1.191, 5.646, 14.295], [8.954, 6.633, 11.3], [1.544, 5.079, 7.52], [6.196, 0.616, 5.652], [9.322, 0.653, 12.522], [4.764, 2.366, 12.068], [10.038, 7.386, 10.284], [0.556, 6.672, 5.794], [9.342, 0.412, 9.902], [3.431, 6.352, 15.2], [10.387, 0.167, 5.92], [2.803, 8.039, 6.299], [2.924, 4.26, 7.29], [8.494, 0.899, 11.196], [10.269, 0.291, 7.53], [5.108, 3.726, 21.267], [8.551, 2.126, 21.708], [6.195, 5.472, 22.731], [4.698, 4.4, 17.343], [1.92, 7.218, 23.708], [2.687, 5.363, 20.153], [10.309, 11.13, 18.57], [1.969, 7.277, 19.751], [8.146, 6.851, 16.158], [4.57, 2.503, 16.121], [6.711, 4.48, 12.79], [8.546, 8.943, 21.775], [9.605, 1.97, 23.486], [7.424, 4.021, 19.999], [5.906, 6.386, 18.393], [6.193, 1.972, 22.738], [8.391, 3.72, 23.832], [3.25, 8.97, 23.669], [7.083, 7.224, 22.113], [3.251, 9.049, 19.868], [0.591, 9.035, 20.146], [1.92, 10.716, 23.712], [4.212, 8.962, 21.837], [7.083, 3.721, 22.113], [1.822, 3.441, 19.973], [8.389, 7.214, 23.828], [4.997, 1.192, 17.575], [4.742, 3.856, 14.485], [8.149, 10.772, 20.004], [7.771, 2.274, 14.2], [9.607, 5.47, 23.473], [3.17, 1.892, 20.026], [6.654, 4.238, 18.062], [3.246, 1.968, 23.659], [0.168, 3.712, 22.77], [5.85, 8.987, 19.25], [7.083, 10.722, 22.116], [8.643, 5.482, 21.725], [2.653, 7.313, 21.8], [8.388, 10.716, 23.839], [0.168, 7.217, 22.772], [0.167, 10.716, 22.781], [6.192, 8.972, 22.74], [0.88, 5.465, 24.546], [4.112, 5.445, 21.816], [4.19, 1.965, 21.845], [1.242, 1.404, 16.928], [9.056, 5.503, 19.744], [4.386, 6.538, 16.934], [6.68, 3.301, 16.293], [9.605, 8.97, 23.482], [9.397, 9.336, 19.114], [3.248, 5.472, 23.658], [5.115, 7.172, 21.274], [0.637, 1.835, 20.598], [2.693, 10.638, 21.864], [10.267, 2.607, 15.957], [4.467, 8.652, 16.76], [4.383, 9.945, 18.212], [5.178, 10.734, 21.256], [0.88, 1.97, 24.555], [9.211, 2.025, 19.73], [0.126, 6.586, 19.277], [10.373, 8.688, 17.476], [2.704, 6.785, 17.952], [1.919, 3.717, 23.706], [0.879, 8.964, 24.553], [8.26, 2.688, 18.03], [1.742, 10.726, 20.009], [2.699, 1.804, 15.654], [1.702, 3.093, 17.98], [2.696, 3.636, 21.901], [3.901, 9.848, 14.291], [6.336, 6.692, 15.636], [8.33, 5.455, 17.738], [7.676, 7.177, 20.091], [4.456, 6.434, 10.985], [8.216, 10.989, 16.273], [5.391, 1.302, 14.702], [5.992, 2.964, 13.444], [10.265, 3.944, 19.638], [7.872, 8.173, 17.812], [8.36, 2.247, 16.061], [0.719, 1.573, 13.622], [0.743, 5.087, 16.975], [7.632, 10.182, 14.103], [2.234, 7.494, 10.849], [9.675, 6.474, 12.728], [2.384, 10.64, 18.059], [0.54, 10.419, 15.528], [5.179, 6.233, 13.307]]}, "run_times": ["melt and quench of 2 cells with the learned potential PET-MAD, 64 runs (163 atoms): 2,571 to 5,003 s each on 4 vCPUs (AMD EPYC, Intel Xeon).", "r²SCAN relaxation, 128 runs (163 atoms): 130 to 856 s each on 16 vCPUs (AMD EPYC, Intel Xeon).", "HSE06 single point, 4 runs (163 atoms): 419 to 709 s each on 16 vCPUs (AMD EPYC, Intel Xeon)."]}